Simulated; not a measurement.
{"formula": "SrAl2As2O7", "space_group": "R32", "property": "phonon spectrum", "method": {"name": "harmonic phonons by finite displacements in r²SCAN", "program": "The DFT code for the forces and phonopy 4.13 for the dynamical matrices, with our own scripts for the force constants, their interpolation and the sums", "known_error": "In our tests of r²SCAN on insulators without moments, the highest optical frequency at Γ, without any longitudinal shift, was typically 1.3% from the measured one (91 crystals) and the entropy at 298 K 1.2% (62), with nine in ten within about 6 and 4%, but one soft polar mode was 30% too low. Those tests had phonopy's usual interpolation, and not this one, which hasn't been tested against measurement. It's least sure for the softest sound waves, which it can make too stiff or too soft, and so for the displacements, above all in layers, chains or molecules."}, "notes": ["The force constants are from frozen waves at 4 distinct wavevectors, on a superlattice that is at least 10 Å across.", "The LO–TO splitting is from Born charges and ε∞ found by perturbation theory with r²SCAN.", "The optical frequencies at Γ are without the shift of the longitudinal modes.", "The sums over the modes are given whether or not the crystal survives to each temperature, and leave out anharmonicity and thermal expansion.", "An instability between the calculated wavevectors could be missed, as could a weak one to a uniform strain.", "The Debye temperature is that of a Debye spectrum with the same mean frequency, and can lie far from the usual one, which rests on the sound waves.", "Wavevectors q are in the reciprocal axes of the conventional cell.", "The remaining notes are on the crystal's structure and ground state.", "The gap in r²SCAN is typically 20 to 30% too narrow, by our tests."], "structure": {"cell": {"a": 5.2, "c": 23.623}, "sites": [["Sr", "3a", 0, 0, 0], ["Al", "6c", 0, 0, 0.4283], ["As", "6c", 0, 0, 0.2284], ["O", "3b", 0, 0, 0.5], ["O", "18f", 0.0123, 0.4052, 0.9334]], "relaxed_in": "r²SCAN", "starting_structure": "a calculated one from the Open Quantum Materials Database"}, "values": {"has_imaginary_modes": false, "highest_frequency_cm-1": 1087, "optical_frequencies_at_gamma_cm-1": [56, 56, 114, 114, 133, 133, 154, 154, 239, 244, 244, 261, 265, 273, 273, 382, 382, 394, 394, 471, 576, 576, 592, 592, 592, 707, 707, 709, 709, 727, 797, 804, 1054], "highest_longitudinal_frequency_at_gamma_cm-1": 1087, "frequencies_at_zone_boundary_cm-1": {"q = (0, 0, 3/2)": [32, 32, 48, 48, 105, 106, 113, 113, 143, 143, 186, 229, 229, 239, 254, 266, 281, 281, 386, 386, 391, 391, 474, 575, 575, 593, 593, 659, 707, 707, 709, 709, 727, 798, 807, 1087], "q = (0, 1/2, 1)": [52, 75, 79, 93, 98, 114, 131, 133, 164, 179, 183, 200, 231, 247, 264, 278, 298, 310, 341, 346, 384, 407, 461, 574, 592, 618, 626, 642, 663, 706, 706, 753, 781, 818, 826, 1047], "q = (1/2, 0, 1/2)": [55, 56, 96, 99, 104, 106, 123, 136, 158, 178, 183, 204, 235, 252, 260, 288, 288, 307, 338, 349, 381, 412, 459, 571, 592, 619, 622, 645, 667, 705, 707, 747, 786, 815, 831, 1044]}, "dispersion_cm-1": {"(ζ, 0, 0)": {"ζ = 0": [0, 0, 0, 56, 57, 114, 119, 133, 150, 154, 154, 239, 244, 245, 261, 265, 273, 277, 382, 386, 394, 421, 471, 576, 580, 592, 592, 612, 707, 707, 709, 727, 797, 804, 828, 1054], "ζ = 3/4*": [55, 65, 73, 92, 104, 117, 119, 128, 140, 148, 173, 200, 237, 260, 264, 271, 279, 292, 366, 369, 393, 407, 464, 580, 586, 608, 616, 629, 679, 706, 707, 744, 778, 803, 817, 1060], "ζ = 3/2": [52, 75, 79, 93, 98, 114, 131, 133, 164, 179, 183, 200, 231, 247, 264, 278, 298, 310, 341, 346, 384, 407, 461, 574, 592, 618, 626, 642, 663, 706, 706, 753, 781, 818, 826, 1047]}, "(ζ, ζ, 0)": {"ζ = 0": [0, 0, 0, 56, 57, 114, 119, 133, 150, 154, 154, 239, 244, 245, 261, 265, 273, 277, 382, 386, 394, 421, 471, 576, 580, 592, 592, 612, 707, 707, 709, 727, 797, 804, 828, 1054], "ζ = 1/3*": [72, 89, 90, 103, 108, 124, 142, 142, 166, 167, 172, 176, 239, 244, 250, 283, 299, 307, 351, 358, 392, 393, 450, 563, 602, 622, 629, 647, 655, 713, 716, 752, 782, 818, 818, 1043], "ζ = 1/2": [52, 75, 79, 93, 98, 114, 131, 133, 164, 179, 183, 200, 231, 247, 264, 278, 298, 310, 341, 346, 384, 407, 461, 574, 592, 618, 626, 642, 663, 706, 706, 753, 781, 818, 826, 1047]}, "(0, 0, ζ)": {"ζ = 0": [0, 0, 0, 56, 56, 114, 114, 133, 133, 154, 184, 239, 244, 244, 261, 265, 273, 273, 382, 382, 394, 394, 471, 576, 576, 592, 592, 659, 707, 707, 709, 709, 727, 800, 804, 1087], "ζ = 3/4*": [19, 22, 47, 56, 60, 113, 115, 127, 141, 149, 185, 229, 239, 242, 257, 266, 276, 278, 383, 384, 393, 393, 473, 575, 576, 592, 593, 659, 707, 708, 709, 709, 727, 799, 806, 1087], "ζ = 3/2": [32, 32, 48, 48, 105, 106, 113, 113, 143, 143, 186, 229, 229, 239, 254, 266, 281, 281, 386, 386, 391, 391, 474, 575, 575, 593, 593, 659, 707, 707, 709, 709, 727, 798, 807, 1087]}}, "density_of_states": {"bin_width_cm-1": 100, "percent_of_modes": [11, 21, 16, 11, 5, 6, 10, 12, 5, 0, 3]}, "mean_frequency_cm-1": 399, "mean_frequency_by_element_cm-1": {"Sr": 117, "Al": 487, "As": 240, "O": 460}, "debye_temperature_of_the_mean_frequency_K": 766, "widest_gap_cm-1": 211, "branch_groups": [{"branches": 18, "range_cm-1": [0, 310], "kinetic_energy_percent": {"O": 49, "As": 26, "Sr": 17}}, {"branches": 4, "range_cm-1": [338, 421], "kinetic_energy_percent": {"O": 57, "Al": 36}}, {"branches": 1, "range_cm-1": [450, 474], "kinetic_energy_percent": {"O": 55, "Al": 35}}, {"branches": 12, "range_cm-1": [562, 832], "kinetic_energy_percent": {"O": 71, "Al": 21}}, {"branches": 1, "range_cm-1": [1043, 1087], "kinetic_energy_percent": {"O": 79, "Al": 21}}], "zero_point_energy_meV_per_atom": 74.3, "vibrational_free_energy_meV_per_atom": {"50 K": 74, "100 K": 72, "200 K": 62, "298 K": 45, "600 K": -42, "1000 K": -211}, "vibrational_entropy_J_per_K_mol_atoms": {"50 K": 1.8, "100 K": 5.9, "200 K": 13.6, "298 K": 20.0, "600 K": 34.3, "1000 K": 46.3}, "isochoric_heat_capacity_J_per_K_mol_atoms": {"50 K": 3.7, "100 K": 8.2, "200 K": 14.2, "298 K": 17.9, "600 K": 22.5, "1000 K": 24.0}, "isochoric_specific_heat_at_298_K_J_per_g_K": 0.534, "mean_on_site_force_constant_N_per_m": {"Sr": 86, "Al": 471, "As": 423, "O": 266}, "rms_displacement_along_one_axis_at_298_K_Å": {"Sr": 0.1, "Al": 0.087, "As": 0.09, "O": 0.111}, "rms_displacement_along_one_axis_at_0_K_Å": {"Sr": 0.044, "Al": 0.046, "As": 0.04, "O": 0.062}, "rms_displacement_by_axis_at_298_K_Å": {"Sr": {"c": 0.096, "perpendicular to c": 0.102}, "Al": {"c": 0.095, "perpendicular to c": 0.083}, "As": {"c": 0.092, "perpendicular to c": 0.089}, "O": {"c": 0.118, "perpendicular to c": 0.107}}}, "ground_state": {"method": "r²SCAN", "program": "dft", "energy_above_hull_meV_per_atom": 1, "magnetic_order": "none"}, "notes_on_the_results": {"notes": ["For the interpolation, each force constant, apart from the dipoles' part, which is summed by Ewald's method, is shared among its pair's periodic images, with weights that fall as the seventh power of their distance, and the shares are then adjusted to meet Born and Huang's conditions of rotational invariance and zero stress. That leaves the modes at the superlattice's own wavevectors as they were calculated.", "The zone's boundary is listed only where a wave doubles the cell. The softest mode there has 44% of its kinetic energy on As, 27% on O, 18% on Sr and 10% on Al, and moves the atoms mostly perpendicular to c.", "The dispersion's lines are in the reciprocal axes of the conventional cell, and run from Γ up to the wave that doubles the primitive cell. A point with * is interpolated, which is least sure for the lowest branches, and can make a real mode imaginary, or an imaginary one real. At ζ = 0 the longitudinal modes have their shift for that direction."]}, "run_times": {"this_property": ["r²SCAN single point, 15 runs (12 atoms, 128 k-points): 18 to 33 s each on 4 vCPUs (AMD EPYC), summing to 6.7 min.", "r²SCAN single point, 44 runs (24 atoms, 64 k-points): 14 to 31 s each on 16 vCPUs (AMD EPYC), summing to 15 min.", "r²SCAN DFPT permittivity and Born charges with their ground state (12 atoms, 49 k-points, further k-points of its own for the field's response): 20 s on 4 vCPUs (Intel Xeon Platinum 8488C).", "phonopy, phonon spectrum and thermal properties from given force constants (12 atoms): 4 s on 4 vCPUs (AMD EPYC).", "phonopy, phonon spectrum and thermal properties from given force constants (12 atoms): 25 s on 1 vCPU (Intel Xeon).", "phonopy, phonon density of states from given force constants (12 atoms): 10 s on 1 vCPU (Intel Xeon).", "phonopy, phonon dispersion from given force constants (12 atoms): 1 s on 1 vCPU (Intel Xeon).", "Together these used 4.4 vCPU-hours."]}}